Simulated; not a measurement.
{"formula": "La2IrAgIn", "space_group": "P2_1/m", "property": "plasma frequency and Fermi velocity", "method": {"name": "r²SCAN", "program": "The DFT code and BoltzTraP2 26.3.1", "known_error": "In our tests on 28 metals, its plasma frequencies missed the measured ones by 13% in the median and were mostly too high, most of all in the magnets Fe and FeSn, at 1.7 and 2.6 times the measured."}, "notes": ["BoltzTraP2 interpolated the bands from 1650 irreducible k-points. The sums over the Fermi surface are at 300 K, without spin–orbit coupling. The plasma frequency is Drude's, unscreened. All electrons are taken to have one mean free path λ, which isn't calculated. Correlations that make electrons heavier are left out."], "values": {"plasma_frequency_eV": 2.55, "rms_fermi_velocity_1e5_m_per_s": 3.12, "resistivity_times_mean_free_path_1e-16_ohm_m2": 25.8, "lowest_plasma_frequency_eV": 1.99, "highest_plasma_frequency_eV": 3.22, "resistivity_times_mean_free_path_along_best_axis_1e-16_ohm_m2": 17.9, "resistivity_times_mean_free_path_along_worst_axis_1e-16_ohm_m2": 37.1}, "structure": {"cell": {"a": 7.811, "b": 4.347, "c": 8.373, "beta": 111.8}, "sites": [["La", "2e", 0.0306, 0.25, 0.2284], ["La", "2e", 0.6519, 0.25, 0.3857], ["Ir", "2e", 0.1087, 0.25, 0.6208], ["Ag", "2e", 0.673, 0.25, 0.8149], ["In", "2e", 0.3442, 0.25, 0.9564]], "relaxed_in": "r²SCAN", "starting_structure": "a calculated one from the Alexandria database"}, "ground_state": {"method": "r²SCAN", "program": "dft", "energy_above_hull_meV_per_atom": 49, "magnetic_order": "none"}, "notes_on_the_results": {"notes": ["The plasma frequency is 3.22 eV along b, 2.26 at 5° from a and 1.99 at 5° from the normal to the ab plane, with a root mean square of 2.55. On their own k-mesh, these sums have 0.67 states per eV and atom at the Fermi level.", "The resistivity times λ is 17.9 × 10⁻¹⁶ Ω m² along b, 29.7 at 11° from a and 37.1 at 11° from the normal to the ab plane, with a harmonic mean of 25.8."]}, "run_times": {"this_property": ["r²SCAN single point with band energies, 8 runs (10 atoms, 180 k-points): from 9 s (bands at 80 k-points) to 30 s (bands at 320 k-points) on 16 vCPUs (AMD EPYC), summing to 3.1 min.", "BoltzTraP2, band interpolation and Boltzmann transport, 4 runs (10 atoms, 7 bands): from 3 s (80 irreducible k-points) to 11 s (1,650 irreducible k-points) on 4 vCPUs (Intel Xeon), summing to 21 s.", "Together these used 51 vCPU-minutes."]}}